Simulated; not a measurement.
{"title": "HF breaking the last Si–Si back bond of (*Si)SiF₃, with H₂O as the proton's relay, on Si(111), with one H on each top Si atom", "sort": "cleavage of the last back bond", "process": "chemical etching, by neutral molecules or atoms in a vacuum, with no ions, light or solvent", "equation": "(*Si)SiF₃ + HF(g) + H₂O(g) → *SiH + H₂O(g) + SiF₄(g)", "notation": "A star marks an atom that is bound to the rest of the solid, a dot a dangling bond, and (g) one molecule or atom in the gas.", "surface": "Si(111), with one H on each top Si atom. In place of one H, a further Si atom with F, F and F was bound to the surface.", "molecules": ["HF, hydrogen fluoride", "H₂O, water"], "series": [{"series": "A molecule breaks one of a surface atom's bonds (the etchant: HF; the surface: Si(111), with one H on each top Si atom; the site: 1; the bond: to *Si (a back bond); the atom's end groups: F₃; the atom's bonds to the solid: 1; the added atom: Si)", "what_changes": "the proton's relay", "here": "H₂O"}, {"series": "A molecule breaks one of a surface atom's bonds (the etchant: HF; the proton's relay: H₂O; the surface: Si(111), with one H on each top Si atom; the site: 1; the bond: to *Si (a back bond); the atom's bonds to the solid: 1; the added atom: Si)", "what_changes": "the atom's end groups", "here": "F₃"}], "method": {"slab": "The slab was cut from the bulk crystal, with 3 bilayers and an H-capped back. The lowest bilayer and its H are held. For this record DFT relaxed all but the 27 held atoms of the slab's 75 (Si₅₅H₁₇F₃), in a periodic cell of 11.53 by 11.53 Å at 120° (1.15 nm²) that is 27.5 Å high. The cell's sides and the held atoms' places were set beforehand, with our DFT code, another plane-wave PAW code.", "dft": "Plane-wave PAW DFT in VASP 6.6.1, with a cutoff of 500 eV, a 2×2 mesh of k-points shifted from Γ by 0.5 and 0.5 of a step, Gaussian smearing of 0.01 eV and a dipole correction. Each gas is one molecule in a box, at the same cutoff. The PAW datasets are VASP's F_GW_new, H_GW, O_GW_new and Si, whose projectors are applied in real space on slabs. Structures were converged on r²SCAN+rVV10's own forces, to 0.03 eV/Å unless a doubt says otherwise, by our optimiser, in which a learned potential only chooses the next point. A few later relaxations took BFGS steps instead. Each energy is then a single point from a fresh start, with its total moment held at a whole number. Where a closed shell on a slab had orbitals that polarise easily, or a narrow gap, a start with opposed moments was tried too, and a triplet if that won, if the gap was narrow or, in r²SCAN+rVV10, if one atom had filled and empty levels close together. A molecule with a small gap was tried at other total moments. Other methods began from r²SCAN+rVV10's moments, and on a slab kept an open shell's total. The lowest state is given, and that search can miss a lower one. The values in HSE06-D3(BJ), rev-vdW-DF2 and RPBE are such single points on r²SCAN+rVV10's structures, and not those methods' own minima or saddles. RPBE has no dispersion term, so can put a state that dispersion binds, as it does a large adsorbed molecule, far too high. Short launches in RPBE start each run, seed its spins, and print the charges of r²SCAN+rVV10's orbitals, which they then hold still. Their energies and forces, of which VASP can warn, aren't used. HSE06's exact exchange is on VASP's coarser grid (PRECFOCK = Fast), which by an estimate puts about 1% of such cases off by 0.02 to 0.05 eV, or over 10% of a small value.", "search": "Paths were searched with the potential PET-MAD (PET-MAD-S 1.6, learned from r²SCAN without spin), with D3(BJ) added. From 1 choice of reacting atoms it relaxed 155 poses with the bonds half made, tried to climb from 5 of them to saddles, and drove the bonds from 42 other starts, and found 3 paths, repeats included. 5 of the lowest paths were then tried in DFT. The record gives one that runs downhill from the gas if there is one, and otherwise the lowest, preferring those without side reactions. Each saddle has a negative curvature in DFT, and was followed down on both sides. A lower path, or another reaction altogether, may exist. Any barrier between the gas and the path's start wasn't searched for in DFT. Beside those counts, a second search from 25 new starts, with another learned potential, offered DFT two further paths. The lowest product was also sought by a second search, from new starts.", "clusters": "A value “on a cluster” is the slab's in HSE06-D3(BJ), plus the named method's less HSE06-D3(BJ)'s on H12F4OSi5, which is cut from each structure around the reacting atoms, with H on its 9 cut bonds. A gas is its own cluster. Those runs are PySCF's, all-electron and scalar-relativistic (X2C), with density fitting and no counterpoise correction. The functionals are in x2c-TZVPPall with added diffuse functions, and the VV10 and rVV10 terms are evaluated on densities that were converged without them. CCSD(T) is on restricted Hartree–Fock orbitals in x2c-TZVPPall, with a frozen core, and without the empty natural orbitals that MP2 and HSE06 hardly fill. MP2 adds those orbitals and the step to x2c-QZVPPall with diffuse functions, without extrapolating. Whatever the cluster leaves out, such as most of a molecule's binding by dispersion, stays the hybrid's. As a test of the cut, the change from r²SCAN+rVV10 to HSE06-D3(BJ) in the barrier differs by 0.04 eV between cluster and slab, or 3% of that value. In six steps of deposition, ωB97M-V's values on a cluster lay a mean 0.07 eV (6%) from its values on the whole slab in our DFT code, mostly binding more, and 0.19 eV (25%) for one adsorption.", "zero_point_terms": "They are harmonic, from the vibrations of 13 atoms at and around the reacting bonds, with all the others held. DFT's are from central differences of 0.03 Å, which soften the turning of an X–H, so that a free H₂'s or HF's reads up to about 200i cm⁻¹. "}, "known_errors": ["Where 17 saddles from the same search were set against experiments, mostly for small molecules on silicon and metals, r²SCAN+rVV10's energy from the gas was off by 0.38 eV on average (70% of their mean size), and too low in 16. Against seven measured activation energies of eliminations from silanes, halodisilanes and germanes in the gas, r²SCAN+rVV10 with zero-point terms was off by 0.18 eV on average (8%), and missed our mark on the changes between like reactions (0.28 eV off, or about 100% of their mean size). On those molecules ωB97M-V (7%) and CCSD(T) (5%) met our marks. The highest step of one atom's removal didn't predict the measured activation energies of eight whole etches of Si and SiO₂, and missed our mark. Three of those, all by halogens or their atoms, had a stage for which no path to a stable product was found, and the other five were off by 0.8 eV on average (about 80%). These checks, and any counts of repeated searches, are from calculations in our DFT code, another code. The quickest 26 of 28 steps that were searched afresh in both codes had the same sort of outcome, though in one a search found only a part of the path. Their r²SCAN+rVV10 barriers and other energies differed by a mean 0.018 eV (under 2%), and by at most 0.05 eV but for two reaction energies (0.13 and 0.28 eV), whose searches probably found different products. The other 2 weren't compared.", "In a random 44 steps with a whole barrier, a harder search from another seed moved that by a mean 0.04 eV (3%), and lowered no highest saddle by over 0.05 eV, but in two it found only a barrier 0.3 or 0.5 eV (5 or 48%) higher. Of eight with a partial or stray path, it lowered one by 1.05 eV (75% of those barriers' mean). Of 11 with no barrier, it gave a saddle in one. ", "Energies are electronic ones, extrapolated to no smearing, with no zero-point, thermal or entropy terms and no spin–orbit coupling. They hold for this slab and coverage, and the slab's size wasn't varied for this case."], "doubts": ["Some of these results are doubtful; see the notes after them."], "reacting_bonds": {"mechanism_searched": "The reacting Si atom gains F, and the Si atom from which it parts gains H. The proton goes by way of H₂O, which takes it and gives up one of its own.", "site_and_mechanism": "by a relay", "bonds_to_form": ["Si72–F76", "O78–H77", "Si46–H79"], "bonds_to_break": ["F76–H77", "O78–H79", "Si72–Si46"]}, "outcome": "One saddle was found on the path.", "values": [{"quantity": "barrier"}, {"quantity": "saddle's energy from the gas"}, {"quantity": "reverse barrier"}, {"quantity": "adsorption energy", "definition": "The energy of the adsorbed complex less that of the reactants apart. It's negative where the gas binds, before it reacts. Only places near the reacting sites were searched.", "eV": {"r²SCAN+rVV10": -0.82, "CCSD(T) on a cluster": -0.67, "HSE06-D3(BJ)": -0.74, "rev-vdW-DF2": -0.76, "RPBE": -0.26, "ωB97M-V on a cluster": -0.7}, "agreement": "The slab's 3 methods with dispersion agree on the sign, and span 0.08 eV, or 10% of r²SCAN+rVV10's value. RPBE, without dispersion, has the same sign as r²SCAN+rVV10.", "zero_point_term_to_add_eV": {"r²SCAN+rVV10": 0.16}}, {"quantity": "reaction energy", "definition": "The energy of the products apart less that of the reactants apart. It's negative where the step releases energy. The surface after was relaxed from this path's end, and may not be in its lowest form.", "eV": {"r²SCAN+rVV10": -1.23, "CCSD(T) on a cluster": -1.24, "HSE06-D3(BJ)": -0.97, "rev-vdW-DF2": -1.03, "RPBE": -1.27, "ωB97M-V on a cluster": -1.17}, "agreement": "The slab's 3 methods with dispersion agree on the sign, and span 0.26 eV, or 21% of r²SCAN+rVV10's value. RPBE, without dispersion, has the same sign as r²SCAN+rVV10.", "zero_point_term_to_add_eV": {"r²SCAN+rVV10": 0.02}}, {"quantity": "reaction energy before anything leaves", "definition": "The energy of the path's end less that of the reactants apart. In r²SCAN+rVV10 the path's end lies 0.11 eV above the lowest adsorbed product found.", "eV": {"r²SCAN+rVV10": -1.57, "CCSD(T) on a cluster": -1.54, "HSE06-D3(BJ)": -1.32, "rev-vdW-DF2": -1.32, "RPBE": -1.09, "ωB97M-V on a cluster": -1.51}, "agreement": "The slab's 3 methods with dispersion agree on the sign, and span 0.25 eV, or 16% of r²SCAN+rVV10's value. RPBE, without dispersion, has the same sign as r²SCAN+rVV10.", "zero_point_term_to_add_eV": {"r²SCAN+rVV10": 0.09}}, {"quantity": "desorption energy of what leaves", "definition": "The energy of the products apart less that of the path's end. It includes the surface's relaxation afterwards, and no barrier to it was searched for. In r²SCAN+rVV10 the path's end lies 0.11 eV above the lowest adsorbed product found.", "eV": {"r²SCAN+rVV10": 0.34, "CCSD(T) on a cluster": 0.3, "HSE06-D3(BJ)": 0.36, "rev-vdW-DF2": 0.29, "RPBE": -0.18, "ωB97M-V on a cluster": 0.34}, "agreement": "The slab's 3 methods with dispersion agree on the sign, and span 0.07 eV, or 21% of r²SCAN+rVV10's value. RPBE, without dispersion, has the opposite sign to r²SCAN+rVV10.", "zero_point_term_to_add_eV": {"r²SCAN+rVV10": -0.06}}, {"quantity": "reaction energy to the lowest adsorbed product found", "definition": "The energy of a lower form of the path's end less that of the reactants apart. DFT had met it in this case's searches, and relaxed it again, but no path to it is given. The atoms that are to leave lie up to 3.7 Å from their places at the path's end, and the others up to 0.1 Å. No bond's length differs by over 15%.", "eV": {"r²SCAN+rVV10": -1.68, "HSE06-D3(BJ)": -1.4, "rev-vdW-DF2": -1.41, "RPBE": -1.17}, "agreement": "The slab's 3 methods with dispersion agree on the sign, and span 0.28 eV, or 17% of r²SCAN+rVV10's value. RPBE, without dispersion, has the same sign as r²SCAN+rVV10.", "zero_point_term_to_add_eV": {"r²SCAN+rVV10": 0.09}}, {"quantity": "desorption energy from the lowest adsorbed product found", "definition": "The energy of the products apart less that of this adsorbed product. It includes the surface's relaxation afterwards, and no barrier to it was searched for. It ends at the path's own surface after the step.", "eV": {"r²SCAN+rVV10": 0.45, "HSE06-D3(BJ)": 0.43, "rev-vdW-DF2": 0.38, "RPBE": -0.11}, "agreement": "The slab's 3 methods with dispersion agree on the sign, and span 0.07 eV, or 16% of r²SCAN+rVV10's value. RPBE, without dispersion, has the opposite sign to r²SCAN+rVV10.", "zero_point_term_to_add_eV": {"r²SCAN+rVV10": -0.07}}], "notes": ["A separate search over sites and conformers found no product of this equation alone that lies more than 0.05 eV below this path's."], "states": {"about": "All of these are r²SCAN+rVV10's, unless a key names another method. An atom's number is its place in the cell, and a bonded neighbour is any atom within about 1.3 times the sum of the covalent radii, which at a saddle can be a mere contact. Energies count from the surface before the step, with any arriving gas far away. An imaginary wavenumber is from DFT's curvature along a direction that the optimiser's model gave, so its size is roughly a lower limit. Stiff vibrations are the harmonic ones above 1300 cm⁻¹, of the atoms around the reacting bonds alone. A slab's gap and edges are those of the whole thin slab at its k-points, surface states and underside included, so they aren't the material's own. Those points omit Γ, so they can overstate even the slab's gap, and serve only to compare states. Where a molecule has no bound empty level, its LUMO is a state of its box. The dipole is the whole cell's, and is positive where its positive end is on top. Bader's charges are left out where their basins were doubtful, and on a slab with covalent bonds between like atoms, where their signs can mislead. Hirshfeld's are on another scale, and are usually several times smaller. ", "in_order": [{"state": "the surface before the step", "is": "a minimum", "lengths_Å": {"Si72–Si46": 2.31}, "bonded_neighbours_Å": {"Si46": "Si72 2.31, Si45 2.35, Si37 2.35, Si43 2.35", "Si72": "F75 1.58, F74 1.58, F73 1.58, Si46 2.31"}, "hirshfeld_charges_e": {"Si46": -0.01, "Si72": 0.48}, "gap_eV": {"r²SCAN+rVV10": 1.43, "HSE06-D3(BJ)": 1.85}, "band_edges_from_the_vacuum_eV": {"r²SCAN+rVV10": {"highest_filled": -5.49, "lowest_empty": -4.06}, "HSE06-D3(BJ)": {"highest_filled": -5.75, "lowest_empty": -3.9}}, "dipole_e_Å": -0.27}, {"state": "the first arriving gas", "is": "a molecule of HF", "lengths_Å": {"F76–H77": 0.92}, "stiff_vibrations_per_cm": [4055], "bonded_neighbours_Å": {"F76": "H77 0.92", "H77": "F76 0.92"}, "hirshfeld_charges_e": {"F76": -0.22, "H77": 0.22}, "homo_lumo_gap_eV": {"r²SCAN+rVV10": 9.72, "HSE06-D3(BJ)": 10.73}}, {"state": "the second arriving gas", "is": "a molecule of H₂O", "lengths_Å": {"O78–H79": 0.96}, "stiff_vibrations_per_cm": [1629, 3778, 3882], "bonded_neighbours_Å": {"O78": "H79 0.96, H80 0.96", "H79": "O78 0.96"}, "hirshfeld_charges_e": {"O78": -0.31, "H79": 0.15}, "homo_lumo_gap_eV": {"r²SCAN+rVV10": 7.19, "HSE06-D3(BJ)": 7.95}}, {"state": "the adsorbed complex", "is": "a minimum off the path, the lowest that was found with the gas whole, which may lie at another site", "energy_eV": -0.82, "lengths_Å": {"O78–H77": 1.58, "F76–H77": 0.96, "O78–H79": 0.97, "H79–F74": 1.9, "F76–H67": 2.46}, "stiff_vibrations_per_cm": [1639, 3250, 3709, 3842], "bonded_neighbours_Å": {"H67": "Si50 1.49", "F74": "Si72 1.60", "F76": "H77 0.96", "H77": "F76 0.96", "O78": "H80 0.96, H79 0.97", "H79": "O78 0.97"}, "hirshfeld_charges_e": {"H67": -0.06, "F74": -0.16, "F76": -0.22, "H77": 0.12, "O78": -0.21, "H79": 0.14}, "gap_eV": {"r²SCAN+rVV10": 1.43, "HSE06-D3(BJ)": 1.86}, "dipole_e_Å": 0.08}, {"state": "the path's start", "is": "a minimum", "energy_eV": -0.73, "lengths_Å": {"Si72–F76": 2.65, "O78–H77": 1.52, "Si46–H79": 5.55, "F76–H77": 0.98, "O78–H79": 0.96, "Si72–Si46": 2.34}}, {"state": "the saddle", "is": "a saddle", "lengths_Å": {"Si72–F76": 1.63, "O78–H77": 0.99, "Si46–H79": 2.18, "F76–H77": 1.84, "O78–H79": 1.07, "Si72–Si46": 2.76}, "angles_deg": {"H77–F76–Si72": 105, "Si46–Si72–F76": 88, "F76–H77–O78": 129, "H79–O78–H77": 100, "O78–H79–Si46": 166, "Si72–Si46–H79": 65}, "imaginary_wavenumber_per_cm": 241, "stiff_vibrations_per_cm": [1608, 1653, 2034, 3454, 3494], "bonded_neighbours_Å": {"Si46": "Si43 2.37, Si45 2.37, Si37 2.39, Si72 2.76", "Si72": "F75 1.59, F74 1.60, F73 1.63, F76 1.63, Si46 2.76", "F76": "Si72 1.63", "H77": "O78 0.99", "O78": "H80 0.98, H77 0.99, H79 1.07", "H79": "O78 1.07"}, "hirshfeld_charges_e": {"Si46": -0.07, "Si72": 0.52, "F76": -0.17, "H77": 0.2, "O78": -0.06, "H79": 0.11}, "gap_eV": {"r²SCAN+rVV10": 1.43, "HSE06-D3(BJ)": 1.85}, "dipole_e_Å": 0.13}, {"state": "the path's end", "is": "a minimum", "energy_eV": -1.57, "lengths_Å": {"Si72–F76": 1.56, "O78–H77": 0.96, "Si46–H79": 1.5, "F76–H77": 2.39, "O78–H79": 2.98, "Si72–Si46": 4.34}, "stiff_vibrations_per_cm": [1630, 2157, 3766, 3865], "bonded_neighbours_Å": {"Si46": "H79 1.50, Si45 2.34, Si43 2.34, Si37 2.34", "Si72": "F74 1.56, F75 1.56, F73 1.56, F76 1.56", "F76": "Si72 1.56", "H77": "O78 0.96", "O78": "H80 0.96, H77 0.96", "H79": "Si46 1.50"}, "hirshfeld_charges_e": {"Si46": 0.06, "Si72": 0.69, "F76": -0.16, "H77": 0.13, "O78": -0.29, "H79": -0.08}, "gap_eV": {"r²SCAN+rVV10": 1.43, "HSE06-D3(BJ)": 1.85}, "dipole_e_Å": -0.05}, {"state": "the surface after the step", "is": "a minimum", "lengths_Å": {"Si46–H79": 1.5}, "stiff_vibrations_per_cm": [2144], "bonded_neighbours_Å": {"Si46": "H79 1.50, Si45 2.35, Si37 2.35, Si43 2.35", "H79": "Si46 1.50"}, "hirshfeld_charges_e": {"Si46": 0.06, "H79": -0.07}, "gap_eV": {"r²SCAN+rVV10": 1.43, "HSE06-D3(BJ)": 1.85}, "band_edges_from_the_vacuum_eV": {"r²SCAN+rVV10": {"highest_filled": -5.05, "lowest_empty": -3.62}, "HSE06-D3(BJ)": {"highest_filled": -5.27, "lowest_empty": -3.42}}, "dipole_e_Å": 0.0}, {"state": "the first leaving gas", "is": "a molecule of H₂O", "lengths_Å": {"O78–H77": 0.96}, "stiff_vibrations_per_cm": [1633, 3779, 3882], "bonded_neighbours_Å": {"H77": "O78 0.96", "O78": "H80 0.96, H77 0.96"}, "hirshfeld_charges_e": {"H77": 0.15, "O78": -0.31}, "homo_lumo_gap_eV": {"r²SCAN+rVV10": 7.2, "HSE06-D3(BJ)": 7.96}}, {"state": "the second leaving gas", "is": "a molecule of SiF₄", "lengths_Å": {"Si72–F76": 1.56}, "bonded_neighbours_Å": {"Si72": "F75 1.56, F74 1.56, F73 1.56, F76 1.56", "F76": "Si72 1.56"}, "hirshfeld_charges_e": {"Si72": 0.7, "F76": -0.17}, "homo_lumo_gap_eV": {"r²SCAN+rVV10": 10.5, "HSE06-D3(BJ)": 11.51}}]}, "structures": {"about": "Positions in Å of the reacting groups and the atoms that hold them, with the vacuum along +z. The minima and saddles are r²SCAN+rVV10's. The slab is periodic in its plane, so two bonded atoms may be printed a cell apart.", "the path's start": "Si37 5.77 5.55 13.81; Si43 1.92 5.55 13.81; Si45 3.85 2.21 13.76; Si46 3.84 4.42 14.56; Si72 3.83 4.08 16.87; F73 5.12 4.58 17.67; F74 2.54 4.56 17.66; F75 3.86 2.51 17.14; F76 3.84 6.73 16.77; H77 4.47 6.98 17.47; O78 5.50 7.19 18.57; H79 6.21 7.78 18.29; H80 5.90 6.30 18.60", "the saddle": "Si37 5.73 5.53 13.78; Si43 1.96 5.54 13.82; Si45 3.86 2.26 13.82; Si46 3.84 4.44 14.75; Si72 3.13 4.03 17.38; F73 4.57 3.31 17.61; F74 2.59 3.72 18.86; F75 1.92 3.33 16.63; F76 3.23 5.64 17.61; H77 5.02 6.02 17.57; O78 5.75 5.55 17.11; H79 5.24 5.24 16.21; H80 5.84 4.68 17.57"}, "notes_on_the_results": {"doubts": ["Another proposed path, which might be lower, came to nothing in DFT. It reacted in another way first."]}, "run_times": ["relaxations with the learned potential PET-MAD and D3(BJ) (75 atoms): 56 s on 8 vCPUs (AMD EPYC).", "search for the step's paths with the learned potential PET-MAD and D3(BJ) (80 atoms): 6,676 s on 16 vCPUs (AMD EPYC).", "starts for a second search with the learned potential PET-MAD and D3(BJ) (80 atoms): 185 s on 8 vCPUs (AMD EPYC).", "searches for saddles and their ends with a learned potential, and not DFT (80 atoms): 295 s on one shared H100.", "single points on a second search's paths with the learned potential PET-MAD and D3(BJ) (80 atoms): 94 s on 4 vCPUs (AMD EPYC).", "search for the lowest product with the learned potential PET-MAD and D3(BJ), 2 runs (77 to 80 atoms): 101 to 126 s each on 16 vCPUs (AMD EPYC).", "first guesses at the step's saddles with the learned potential PET-MAD and D3(BJ) (77 atoms): 242 s on 16 vCPUs (Intel Xeon).", "relaxations with a learned potential, and not DFT (72 atoms): 13 s on one shared H100.", "checks of the proposed structures with the learned potential PET-MAD and D3(BJ) (77 atoms): 25 s on 8 vCPUs (AMD EPYC).", "single points of a molecule or a capped cluster in HSE06-D3(BJ), ωB97M-V, r²SCAN+rVV10, in a triple-zeta basis, in PySCF, 9 runs (2 to 22 atoms): 8 to 198 s each on 8 vCPUs (AMD EPYC, Intel Xeon).", "CCSD(T) of a molecule or a capped cluster in a triple-zeta basis, with MP2 in a quadruple-zeta one, in PySCF, 4 runs (17 to 22 atoms): 480 to 2,704 s each on 16 vCPUs (AMD EPYC).", "CCSD(T) of a molecule or a capped cluster in a triple-zeta basis, with MP2 in a quadruple-zeta one, in PySCF, 5 runs (2 to 14 atoms): 6 to 52 s each on 8 vCPUs (AMD EPYC, Intel Xeon)."]}